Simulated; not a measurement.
{"formula": "Bi4Te3Se3", "space_group": "R3m", "property": "large polarons", "method": {"name": "r²SCAN+rVV10, by Fröhlich's model and Feynman's solution of it, from the band masses, the Born charges and the vibrations at Γ, with the response to a field in r²SCAN", "program": "dft", "known_error": "In our tests on six simple semiconductors and halides, the electrons' coupling lay within 20% of the value that follows from measurements in five (listed by Devreese, arXiv:cond-mat/0004497) and was half of it in CuCl (whose measured phonon we took from memory), and holes, edges of d or f bands and compounds of Pb, Bi or Po weren't tested."}, "notes": ["Spin–orbit coupling is left out. Where the edge is made of the p, d or f levels of Bi or Te or Se, it can change a mass severalfold, and the other values change with the mass.", "Masses are in electron masses, at the polar phonons' energy from each band edge, and α is the Fröhlich coupling. The model leaves out short-range forces, which can trap a carrier whatever its α.", "The remaining notes are on the crystal's structure and ground state.", "The ground state's two gaps alone don't show whether spin–orbit coupling has inverted the bands.", "Without spin–orbit coupling, the gap in r²SCAN+rVV10 of a compound of Pb, Bi or Po can be far wider than the real one, as it is in PbTe and Bi₂Te₃.", "With spin–orbit coupling a gap in r²SCAN+rVV10 is usually too narrow, unless the bands are inverted, so it needn't be nearer the real one than the gap without."], "caution": "Some of these results are doubtful; see the notes after them.", "values": {"electron_frohlich_coupling": 0.388, "electron_polaron_binding_meV": 6.4, "electron_polaron_mass_m_e": 0.17, "hole_frohlich_coupling": 0.5, "hole_polaron_binding_meV": 8.3, "hole_polaron_mass_m_e": 0.29, "mean_longitudinal_polar_phonon_meV": 17}, "structure": {"cell": {"a": 4.264, "c": 60.931}, "sites": [["Bi", "3a", 0, 0, 0], ["Bi", "3a", 0, 0, 0.1012], ["Bi", "3a", 0, 0, 0.4961], ["Bi", "3a", 0, 0, 0.6054], ["Te", "3a", 0, 0, 0.1919], ["Te", "3a", 0, 0, 0.6957], ["Te", "3a", 0, 0, 0.9095], ["Se", "3a", 0, 0, 0.3024], ["Se", "3a", 0, 0, 0.4101], ["Se", "3a", 0, 0, 0.7985]], "relaxed_in": "r²SCAN+rVV10", "starting_structure": "a calculated one from the Materials Project"}, "ground_state": {"method": "r²SCAN+rVV10", "program": "dft", "energy_above_hull_meV_per_atom": 1, "magnetic_order": "none"}, "notes_on_the_results": {"notes": ["ε∞ is 19.48 and ε₀ is 62.6, and 1/ε∞ − 1/ε₀, as a mean over directions, is 0.0335. The longitudinal polar modes that screen most lie between 13 and 20 meV.", "Electrons, at Γ: the conductivity mass is 0.16, and α uses ⟨√m⟩² = 0.16. Summed over the polar modes, α is 0.39, and with a mean phonon of 16 meV the length √(ħ/2mω) is 37.6 Å. The polaron is bound by 6.4 meV, and its mass is 0.17.", "Holes, at Γ: the conductivity mass is 0.27, and α uses ⟨√m⟩² = 0.27. Summed over the polar modes, α is 0.50, and with a mean phonon of 17 meV the length √(ħ/2mω) is 29.3 Å. The polaron is bound by 8.3 meV, and its mass is 0.29.", "The lowest vibration at Γ, at 15 cm⁻¹, is too near zero to tell whether the crystal would distort.", "With so narrow a calculated gap, ε∞ and a light band's mass can be far off, and the polarons' values with them.", "Spin–orbit coupling more than halves the gap in r²SCAN+rVV10, so these values, which leave it out, may be far off."]}, "run_times": {"this_property": ["r²SCAN+rVV10 finite-difference Γ-point phonons with their ground state (10 atoms, 169 k-points): 12 min on 16 vCPUs (AMD EPYC).", "r²SCAN DFPT permittivity and Born charges with their ground state, 2 runs (10 atoms): 14 min (169 k-points, 1,176-point k-mesh for the field's response in a reduced basis) and 54 min (484 k-points, 2,904-point k-mesh for the field's response in a reduced basis) on 32 vCPUs.", "r²SCAN+rVV10 single point with band energies (10 atoms, 100 k-points, bands at 56 k-points): 22 s on 16 vCPUs (AMD EPYC).", "Together these used 39 vCPU-hours."]}}